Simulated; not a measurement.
{"formula": "ScSbTe", "space_group": "I4/mmm", "property": "orbital make-up of the electronic states", "method": {"name": "r²SCAN+rVV10, with Löwdin's projections of the states", "program": "our DFT code", "known_error": "In our tests on 61 crystals, our DFT code and VASP agreed within 0.05 eV on a centre and 1 point on a share nine times in ten, but another choice of orbitals often changes a share by 10 to 60% of itself, and typically moves a centre by 0.1 eV, or by 0.3 for an early metal's d and 0.7 for a metal's p."}, "notes": ["Our DFT code projects the states on free atoms' orbitals, made orthogonal by Löwdin's method, and our own script averages over energy, so counts and shares are approximate.", "A shell's centre is the mean energy of the middle 80% of its filled states, over all its element's atoms, and its marks are the means around their 10% and 90% points. Its count includes its share of the bonds, so a formally empty shell has one too.", "Energies are from the Fermi level, and states are counted down to −17 eV. A shell may have gaps between its marks, so its centre is a mean and needn't be a level. Weight in a distant band can pull a mark far out, and the centre too.", "Densities of states are of both spins, and are converged to about 5%, except beside narrow peaks and in dips. Those at the Fermi level are averaged over about 0.1 eV, so beside a steep edge they take in its tail.", "The rest of the states lies in shells that aren't named, such as most elements' outer s, or in no orbital, as between the atoms. Most metals' empty p shells aren't projected on, so their neighbours' counts and shares take in part of that weight.", "The d shell of Sc is wide enough to take in part of the neighbours' states, so its weight in the filled states and at the Fermi level can be too high.", "These states are calculated without spin–orbit coupling, which would split Sb 5p and Te 5p."], "structure": {"cell": {"a": 4.132, "c": 17.845}, "sites": [["Sc", "4e", 0, 0, 0.1405], ["Sb", "4c", 0, 0.5, 0], ["Te", "4e", 0, 0, 0.3106]], "relaxed_in": "r²SCAN+rVV10", "starting_structure": "a calculated one from the Alexandria database"}, "values": {"filled_shells": {"Sc 3d": {"electrons_per_atom": 1.8, "centre_eV": -2.2, "lower_mark_eV": null, "upper_mark_eV": -0.6}, "Sb 5s": {"electrons_per_atom": 1.7, "centre_eV": -9.43, "lower_mark_eV": -12.3, "upper_mark_eV": -3.5}, "Sb 5p": {"electrons_per_atom": 3.5, "centre_eV": null, "lower_mark_eV": null, "upper_mark_eV": -0.9}, "Te 5s": {"electrons_per_atom": 1.8, "centre_eV": -11.18, "lower_mark_eV": -12.0, "upper_mark_eV": -9.3}, "Te 5p": {"electrons_per_atom": 4.6, "centre_eV": -2.82, "lower_mark_eV": -4.8, "upper_mark_eV": -1.0}}, "states_at_the_fermi_level_per_eV_per_atom": 0.11, "mean_states_per_eV_per_atom_in_ranges_from_the_fermi_level": {"−1.5 to 0 eV": 0.54, "−0.3 to 0 eV": 0.29, "0 to 0.3 eV": 0.054, "0 to 1.5 eV": 0.46}, "shares_at_the_fermi_level_percent": {"Sb 5p": 38, "Te 5p": 27, "Sc 3d": 26, "Sb 5s": 5, "the rest": 3}, "states_at_the_fermi_level_per_eV_per_atom_of_its_element": {"Sc 3d": 0.083, "Sb 5s": 0.016, "Sb 5p": 0.13, "Te 5s": 0.001, "Te 5p": 0.089}}, "ground_state": {"method": "r²SCAN+rVV10", "program": "our DFT code", "energy_above_hull_meV_per_atom": 83, "magnetic_order": "none"}, "notes_on_the_results": {"notes": ["Part of Sb 5p lies far down, among the s bands, which pull its lower mark down to −8.3 eV, and can pull its centre too, which comes out at −3.43 eV, so neither is given as a value.", "Part of Sc 3d lies far down, among the s bands, which pull its lower mark down to −7.0 eV, so that isn't given as a value.", "Within 1.5 eV of the Fermi level the density of states, per eV and atom and averaged over about 0.1 eV, is highest (1.61) at +1.40 eV. Within 1.5 eV of the Fermi level it is lowest (0.038) at +0.05 eV."]}, "run_times": {"this_property": ["Our DFT code, r²SCAN+rVV10 single point with density of states (6 atoms, 9×9×9 k-mesh, 16×16×16 k-mesh for the density of states): 18 s on 16 vCPUs (AMD EPYC)."]}}